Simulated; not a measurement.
{"formula": "DyFeO3", "space_group": "Pnma", "property": "the electronic and static permittivities, Born charges and optical vibrations at Γ", "method": {"name": "the dielectric response, starting from the crystal as relaxed in RPBE", "program": "our DFT code", "run_in": "RPBE", "as_run": ["Our DFT code calculated the response to a field and the vibrations at Γ by perturbation theory in RPBE, for the relaxed crystal, in its magnetic order."], "by_quantity": ["birefringence: RPBE, of the electrons alone, at long wavelengths; in size", "refractive index: RPBE, of the electrons alone, at long wavelengths"], "in_general": "Perturbation theory gives the electronic permittivity and, except in most magnets, the Born charges. Where it can't take the ground state's functional, another stands in. Harmonic vibrations give the ions' part. Against measurements, r²SCAN's electronic permittivity was typically 5% off (HSE06's 2%), at worst 31% high or 66% low, and the top frequency 3%. Across 120 crystals, r²SCAN's static permittivity was typically 4% off below 20, and 21% above. Our DFT code gives the electrons' response and force constants. A repeat uses VASP. Our own scripts take slopes where runs give only forces or Berry phases, impose symmetry and sum rules, find the modes, and apply Gonze and Lee's formulas.", "caveats": ["In our tests r²SCAN's ε∞ was 7% above measurement in GaAs, but 29% in Cu₂O, whose band edge has d states.", "Our PAW files hold the 4f electrons of Dy in the core, as those of a trivalent ion, so its 4f moments and levels are left out unless a method treats that shell by name."]}, "notes": ["Our DFT code calculated the response to a field and the vibrations at Γ by perturbation theory in RPBE, for the relaxed crystal, in its magnetic order."], "caution": "Some of these results are doubtful; see the notes after them.", "values": {"electronic_permittivity": 9.92, "static_permittivity": 54.7, "refractive_index": 3.15, "birefringence": 0.158, "lowest_optical_vibration_at_Γ_in_cm⁻¹": 63, "highest_vibration_at_Γ_without_the_longitudinal_shift_in_cm⁻¹": 536, "highest_vibration_at_Γ_with_the_longitudinal_shift_in_cm⁻¹": 540}, "structure": {"cell": {"a": 5.694, "b": 7.743, "c": 5.337}, "sites": [["Dy", "4c", 0.0717, 0.25, 0.4791], ["Fe", "4a", 0, 0, 0], ["O", "4c", 0.4584, 0.25, 0.6156], ["O", "8d", 0.194, 0.5594, 0.6946]], "relaxed_in": "RPBE", "starting_structure": "a measured one from the Crystallography Open Database"}, "notes_on_the_results": {"notes": ["Electronic permittivity ε∞, with the ions held: 10.49 along a, 9.79 along b and 9.49 along c, with a mean of 9.92. Well below the gap and above the vibrations, the mean gives a refractive index of 3.150, and the birefringence is 0.158. In RPBE, whose gaps are usually too narrow, the least direct gap is only 0.75 eV, so the index and the figures that follow from it may be too large. In our tests r²SCAN's ε∞ was 7% above measurement in GaAs, but 29% in Cu₂O, whose band edge has d states.", "Born charges in e, as means over directions: Dy +3.89 (principal values +3.62, +3.75 and +4.31), Fe +4.84, O1 −2.92 (principal values −3.76, −2.93 and −2.06), O2 −2.91 (principal values −3.93, −2.51 and −2.28).", "Static permittivity, with the ions free and the cell held: 55.0 along a, 58.5 along b and 50.6 along c, with a mean of 54.7. Of the 44.8 that the ions add to the mean, 8.26 comes from the vibration at 180 cm⁻¹ (kinetic energy 56% Fe and 37% O), 7.18 from that at 192 cm⁻¹ (68% O, 17% Fe and 15% Dy) and 5.59 from that at 133 cm⁻¹ (65% Fe and 35% O). The lowest vibration that adds 0.1 or more is at 87 cm⁻¹ (73% Dy and 24% Fe), and adds 1.10. The polar vibrations' mean frequency, weighted by what each adds and taken over inverse squares, is 169 cm⁻¹.", "Optical vibrations at Γ, without the longitudinal shift, run from 63 to 536 cm⁻¹, and number 57. The lowest one's kinetic energy is 77% Dy, 12% O and 11% Fe, and the highest one's 100% O. With the field that a long polar wave brings, the highest frequency in any direction is 540 cm⁻¹, and that vibration's kinetic energy is 86% O and 12% Fe."], "on_the_method": {"caveats": ["In RPBE, whose gaps are usually too narrow, the least direct gap is only 0.75 eV, so the index and the figures that follow from it may be too large."]}}, "run_times": {"this_calculation": ["Our DFT code, RPBE DFPT Γ-point phonons, permittivity and Born charges with their ground state (20 atoms, 180 k-points, 720-point k-mesh for the field's response in a reduced basis, spin-polarised): 78 min on 16 vCPUs (Intel Xeon)."]}}